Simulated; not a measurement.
{"formula": "LaZrO2N", "space_group": "Pnma", "property": "electric field gradients and quadrupole couplings", "method": {"name": "r²SCAN", "program": "dft", "known_error": "In our tests on 74 crystals, 83 quadrupole couplings of various elements lay typically 10% from the measured ones, and within 25% four times in five, though small ones can be far off."}, "notes": ["The gradients are for atoms at rest. Vzz is the tensor's principal value of largest size. A coupling is the size of eQVzz/h, for the isotope's tabulated quadrupole moment Q (Stone, IAEA, INDC(NDS)-0833, 2021).", "The remaining notes are on the crystal's structure and ground state.", "The gap in r²SCAN is typically 20 to 30% too narrow, by our tests."], "caution": "Some of these results are doubtful; see the notes after them.", "values": {"sites": {"La": {"Vzz_1e21_V_per_m2": -11.9, "asymmetry": 1.0, "isotope": "139La", "quadrupole_coupling_size_MHz": 59.5, "highest_NQR_line_MHz": 11.4}, "Zr": {"Vzz_1e21_V_per_m2": -8.71, "asymmetry": 0.16, "isotope": "91Zr", "quadrupole_coupling_size_MHz": 37.1, "highest_NQR_line_MHz": 11.1}, "O": {"Vzz_1e21_V_per_m2": 1.39, "asymmetry": 0.3, "isotope": "17O", "quadrupole_coupling_size_MHz": 0.858, "highest_NQR_line_MHz": 0.253}, "N": {"Vzz_1e21_V_per_m2": -2.47, "asymmetry": 0.54, "Vzz_axis": "along b (towards a neighbouring Zr)", "isotope": "14N", "quadrupole_coupling_size_MHz": 1.22, "highest_NQR_line_MHz": 1.08}}}, "structure": {"cell": {"a": 5.777, "b": 8.49, "c": 5.742}, "sites": [["La", "4c", 0.0314, 0.25, 0.4888], ["Zr", "4a", 0, 0, 0], ["O", "8d", 0.1828, 0.5325, 0.3174], ["N", "4c", 0.4743, 0.25, 0.4267]], "relaxed_in": "r²SCAN", "starting_structure": "a calculated one from the Materials Project"}, "ground_state": {"method": "r²SCAN", "program": "dft", "energy_above_hull_meV_per_atom": 19, "magnetic_order": "none"}, "notes_on_the_results": {"notes": ["By Löwdin's projections, N's p orbital along the axis of Vzz holds 1.47 electrons, and the two across it 1.39 each on average. These counts move charge from anions to cations, so they compare only between sites with like neighbours, and to about 0.03 electron. In our tests an imbalance of under 0.2 electron followed the gradient poorly.", "Where the asymmetry is near 1, Vzz's sign and axis say little."]}, "run_times": {"this_property": ["r²SCAN single point with electric field gradients (20 atoms, 150 k-points): 19 s on 4 vCPUs (AMD EPYC).", "r²SCAN single point (20 atoms, 150 k-points): 37 s on 4 vCPUs (AMD EPYC).", "Together these used 3.7 vCPU-minutes."]}}